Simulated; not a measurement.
{"formula": "Tl2CdBr3F", "space_group": "Immm", "property": "orbital make-up of the electronic states", "method": {"name": "r²SCAN+rVV10, with Löwdin's projections of the states", "program": "our DFT code", "known_error": "In our tests on 61 crystals, our DFT code and VASP agreed within 0.05 eV on a centre and 1 point on a share nine times in ten, but another choice of orbitals often changes a share by 10 to 60% of itself, and typically moves a centre by 0.1 eV, or by 0.3 for an early metal's d and 0.7 for a metal's p."}, "notes": ["Our DFT code projects the states on free atoms' orbitals, made orthogonal by Löwdin's method, and our own script averages over energy, so counts and shares are approximate.", "A shell's centre is the mean energy of the middle 80% of its filled states, over all its element's atoms, and its marks are the means around their 10% and 90% points. Its count includes its share of the bonds, so a formally empty shell has one too.", "What a shell has below the lowest energy that is counted, as in the 2s bands of N, O and F, is left out, so its count can be short.", "In our tests against measurement (in arXiv:1505.05245 and arXiv:2007.11150), r²SCAN put the d states of Zn and Cd 1.6 to 3.2 eV too high.", "Energies are from the valence-band top, and states are counted down to −12 eV, or −17 for Tl 6s and Cd 4d. A shell may have gaps between its marks, so its centre is a mean and needn't be a level. Weight in a distant band can pull a mark far out, and the centre too.", "The shares of the highest filled and the lowest empty state are means over any states that are degenerate with them. Those within 0.3 eV can differ, since a flatter band nearby can outweigh that state.", "The rest of the states lies in shells that aren't named, such as most elements' outer s, or in no orbital, as between the atoms. Most metals' empty p shells aren't projected on, so their neighbours' counts and shares take in part of that weight.", "These states are calculated without spin–orbit coupling, which would split Br 4p and Tl 6p.", "The remaining notes are on the crystal's structure and ground state.", "Without spin–orbit coupling, the gap in r²SCAN+rVV10 of a halide of Tl or Pb is typically about 10% too narrow.", "With spin–orbit coupling a gap in r²SCAN+rVV10 is usually too narrow, so it needn't be nearer the real one than the gap without."], "structure": {"cell": {"a": 4.315, "b": 5.425, "c": 17.179}, "sites": [["Tl", "4i", 0, 0, 0.3524], ["Cd", "2a", 0, 0, 0], ["Br", "2d", 0.5, 0, 0.5], ["Br", "4i", 0, 0, 0.1628], ["F", "2b", 0, 0.5, 0.5]], "relaxed_in": "r²SCAN+rVV10", "starting_structure": "a calculated one from the Alexandria database"}, "values": {"filled_shells": {"Tl 6s": {"electrons_per_atom": 2.0, "centre_eV": -3.54, "lower_mark_eV": -4.8, "upper_mark_eV": -0.6}, "Tl 6p": {"electrons_per_atom": 0.6, "centre_eV": -2.17, "lower_mark_eV": -3.9, "upper_mark_eV": -1.1}, "Cd 4d": {"electrons_per_atom": 10.0, "centre_eV": -7.18, "lower_mark_eV": -7.6, "upper_mark_eV": -6.0}, "Br 4p": {"electrons_per_atom": 5.5, "centre_eV": -1.74, "lower_mark_eV": -4.0, "upper_mark_eV": -0.7}, "F 2p": {"electrons_per_atom": 5.8, "centre_eV": -3.04, "lower_mark_eV": -5.4, "upper_mark_eV": -1.8}}, "shares_within_0.3_eV_of_the_valence_band_top_percent": {"Br 4p": 66, "Tl 6s": 31, "Tl 6p": 1, "Cd 4d": 1, "F 2p": 1, "the rest": 1}, "shares_within_0.3_eV_of_the_conduction_band_bottom_percent": {"Tl 6p": 58, "Br 4p": 6, "Tl 6s": 1, "the rest": 34}, "shares_of_the_highest_filled_state_percent": {"Br 4p": 65, "Tl 6s": 33, "Cd 4d": 1, "the rest": 1}, "shares_of_the_lowest_empty_state_percent": {"Tl 6p": 86, "Br 4p": 2, "the rest": 12}}, "ground_state": {"method": "r²SCAN+rVV10", "program": "our DFT code", "energy_above_hull_meV_per_atom": 50, "magnetic_order": "none"}, "run_times": {"this_property": ["Our DFT code, r²SCAN+rVV10 single point with density of states (7 atoms, 6×6×6 k-mesh, 13×13×13 k-mesh for the density of states): 22 s on 16 vCPUs (Intel Xeon)."]}}